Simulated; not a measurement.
{"formula": "Mg3WO6", "space_group": "R-3", "property": "point defect", "of": {"defect": "Mn on Mg's site"}, "method": {"name": "r²SCAN supercell at one k-point, searched from several starting structures in PBEsol, corrected for its size, and set against HSE06's band edges", "program": "VASP 6.6.1, with our DFT code for the band edges and the permittivity, and pydefect 0.10.1 for the correction", "known_error": "Twenty-nine levels of Ti to Cu, nearly all in tetrahedral semiconductors, were 0.2 eV from measured ones on average, but both in gaps of over 3.5 eV were 0.8 too high; formation energies were 0.5 eV off for Schottky and Frenkel pairs, nearly all in halides, and a like calculation of neutral oxygen vacancies was 0.8 eV off."}, "notes": ["Charges from +5 to −1 were calculated, in a supercell of 80 atoms whose images lie 10.2 Å apart. There, at one mean-value k-point, away from Γ, VASP relaxed 42 defect structures with PBEsol, and then, with r²SCAN, the best at each charge that the defect held. A relaxation stops, often at its first step in the second functional, once it is predicted to gain under 4 meV more in the first or 8 meV in the second, and that gain is counted. One that runs out of steps may have up to 50 meV left. The size correction (after Kumagai and Oba) uses a static permittivity of 15 to 22 by axis.", "Only the nearest neighbours are listed, so longer bonds may be left out. In such a compound of W, HSE06's gap may be too wide as well as too narrow, and the levels' depths err with it. The edges' error also passes into the formation energies of charged states, and of those with a shallow or localised carrier.", "The remaining notes are on the crystal's structure and ground state.", "In a wide-gap oxide of Ti, V, Nb, Ta, Mo or W, the gap in r²SCAN is typically 0 to 15% below the measured edge of absorption, by our tests.", "With spin–orbit coupling a gap in r²SCAN is usually too narrow, so it needn't be nearer the real one than the gap without."], "caution": "Some of these results are doubtful; see the notes after them.", "structure": {"cell": {"a": 8.619, "c": 10.155}, "sites": [["Mg", "18f", 0.0423, 0.2698, 0.2075], ["W", "3a", 0, 0, 0], ["W", "3b", 0, 0, 0.5], ["O", "18f", 0.0211, 0.1862, 0.8859], ["O", "18f", 0.0248, 0.1979, 0.3974]], "relaxed_in": "r²SCAN", "starting_structure": "a calculated one from the Alexandria database"}, "values": {"host_band_gap_eV": 4.81, "stable_charges": [2, 1, 0], "further_charges_may_be_stable": true, "transition_levels": [{"charges": "+2/+1", "above_valence_band_eV": 2.17, "below_conduction_band_eV": 2.64}, {"charges": "+1/0", "above_valence_band_eV": 2.7, "below_conduction_band_eV": 2.1}], "formation_energy_with_fermi_level_at_valence_band_top_eV": {"+2": -4.94, "+1": -2.77, "0": -0.07}, "formation_energy_with_fermi_level_in_mid_gap_eV": -0.37, "growth_for_these_energies": {"favours_the_defect": "most", "chemical_potentials_from_elements_at_0_K_eV": {"Mn": -0.5, "Mg": -2.62}, "in_equilibrium_with": ["the phases into which the crystal would decompose, in its place", "solid MgWO₄ from the Materials Project", "solid MnWO₄ from the Materials Project"]}, "unpaired_electrons": {"+2": 3, "+1": 4, "0": 5}, "capture_of_a_carrier": {"charge_before": 2, "captures": "electron", "zero_phonon_line_eV": 2.64, "relaxation_energy_eV": 1.32, "mean_phonon_energy_meV": 65, "huang_rhys_factor": 20.4, "classical_barrier_to_nonradiative_capture_eV": 0.33, "emission_peak_if_radiative_eV": 1.32, "emission_width_at_300_K_eV": 0.75}}, "ground_state": {"method": "r²SCAN", "program": "our DFT code", "energy_above_hull_meV_per_atom": 33, "magnetic_order": "none"}, "notes_on_the_results": {"notes": ["Aligned by the mean electrostatic potential, HSE06's valence-band top lies 0.76 eV below r²SCAN's, and its conduction-band bottom 0.40 eV above r²SCAN's, whose gap is 3.65 eV with the supercell's settings. These values leave out spin–orbit coupling, which narrows the ground state's gap by 0.10 eV. Unless it is said below, a deep level stays put while those edges move, so its depth changes by that edge's shift.", "At a charge of +2, with three unpaired electrons and 95% of the atoms' spin on one Mn, it has 6 O at 1.84 to 2.06 Å, where Mg had 6 O at 2.01 to 2.22 Å. At a charge of +4, with three unpaired electrons and 64% of the atoms' spin on one Mn, it has 6 O at 1.70 to 2.33 Å, where Mg had 6 O at 2.01 to 2.22 Å. At a charge of +1, with four unpaired electrons and 94% of the atoms' spin on one Mn, it has 6 O at 1.92 to 2.27 Å, where Mg had 6 O at 2.01 to 2.22 Å. At a charge of +5, with two unpaired electrons and 50% of the atoms' spin on one Mn, it has 5 O at 1.67 to 1.93 Å, where Mg had 6 O at 2.01 to 2.22 Å (of which 1 O is now 2.73 Å away). At a charge of 0, with five unpaired electrons and 93% of the atoms' spin on one Mn, it has 6 O at 2.02 to 2.30 Å, where Mg had 6 O at 2.01 to 2.22 Å.", "These energies put the crystal 33 meV per atom above its competing phases of other formulas, so it is taken as level with them, which narrows the chemical potentials' range or fixes them.", "At a charge of +2 the defect can capture an electron from the conduction-band bottom, which frees 2.64 eV. The atoms then move, by 2.6 amu^½ Å in mass-weighted distance, and give 1.32 eV to phonons, so the emission peaks at 1.32 eV. Of that relaxation, 0.40 eV is the correction for the cell's size, mostly for the ions' polarisation beyond it. The motion and its forces are only those within the cell. By the forces that set off that motion, the phonons' mean energy is 65 meV, and so the Huang–Rhys factor is 20. That makes the band 0.69 eV wide at half its height in the cold, and 0.75 eV at 300 K. The two states' parabolas cross 0.33 eV up, which is the classical barrier to capture without light. Any error in HSE06's gap passes into these energies. Stiff modes rule the phonons' mean energy, so the Huang–Rhys factor is a lower bound. This isn't the light of a transition within Mn's own d or f shells, which wasn't calculated. The electron is taken from its band's edge, though by this method it first traps itself in this crystal, by 0.83 eV, which would lower the zero-phonon line by as much. In our tests in GaN, this method's emission peaks were 0.15 to 0.9 eV too low.", "Where Mn has a partly filled d or f shell, its levels are less sure, since r²SCAN misplaces such a shell. At a charge of −1 a state with four unpaired electrons lay lowest in PBEsol, but had some of its charge in a band. So the one that was kept, with two unpaired electrons, may be an excited state, and that charge more stable than it seems. At a charge of +5 the correction for the cell's size is 2.1 eV. It takes the charge as a point, and hasn't been tested here at so high a charge, so what rests on that state is less sure than usual.", "At a charge of +4, but for the move of the valence-band top to HSE06's, holes are bound hardly more deeply than in the perfect crystal, if at all, and may lie on the host. So that charge isn't counted. Whether a charge more positive than +2 is stable isn't known, since that turns on an energy that this method can't give.", "These numbers aren't settled, and are only for information. With the Fermi level at the valence-band top, the formation energy came out at −6.51 eV at a charge of +5, −6.24 eV at +4, −5.49 eV at +3 and 5.35 eV at −1. Counted from the valence-band top, the runs put the level (+5/+4) at 0.27 eV and the level (+4/+2) at 0.65 eV.", "O₂ is taken as no richer than at 1000 K and 1 bar, and all else is at 0 K. With the Fermi level less than 2.77 eV above the valence-band top its energy is below zero, so it would form until it had pushed the Fermi level back. When neutral it costs about nothing, so it mixes freely with the host."]}, "run_times": {"this_property": ["Our DFT code, r²SCAN single point (20 atoms, 54 k-points): 12 s on 4 vCPUs (AMD EPYC).", "Our DFT code, HSE06 single point with band energies (20 atoms, 3×3×3 k-mesh, bands at 5 k-points): 60 s on 16 vCPUs (AMD EPYC).", "Our DFT code, r²SCAN single point with band energies (20 atoms, 108 k-points, bands at 4 k-points): 12 s on 4 vCPUs (AMD EPYC).", "Our DFT code, r²SCAN DFPT Γ-point phonons, permittivity and Born charges with their ground state (20 atoms, 54 k-points, further k-points of its own for the field's response): 34 s on 16 vCPUs (AMD EPYC).", "pydefect, finite-size charge corrections, 48 runs: 2 to 4 s each on 4 vCPUs, summing to 1.8 min.", "Its runs, timed or not, include those on the perfect crystal, and any on an element, but not those behind its hull of competing phases."]}}